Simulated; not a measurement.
{"formula": "SnBi2", "space_group": "C2/m", "property": "Mössbauer parameters", "of": {"nucleus": "119Sn"}, "method": {"name": "r²SCAN+rVV10", "program": "dft", "known_error": "In our tests its isomer shifts missed 27 measured ones by 0.12 mm/s on average, and its splittings were typically a quarter off, and too large for tin(II)."}, "notes": ["The parameters are for atoms at rest. Velocities are for the γ ray of 23.87 keV. The splitting has the sign of eQVzz, for the excited level's tabulated quadrupole moment Q of −132 mb (Stone, IAEA, INDC(NDS)-0833, 2021).", "The isomer shift is against CaSnO₃ or SnO₂, from the density at the nucleus by a straight line that is fitted to the measured shifts of 27 sites. How well it ranks similar crystals hasn't been tested.", "Spin–orbit coupling is left out, which can move the gradients at and beside Sn and Bi. In our tests it moved some heavy elements' by next to nothing, and Bi's in Bi₂Se₃ by over half."], "caution": "The crystal's structure or ground state is in some doubt; see the notes after the results.", "structure": {"cell": {"a": 13.481, "b": 4.464, "c": 6.351, "beta": 90.47}, "sites": [["Sn", "4i", 0.1675, 0, 0.2517], ["Bi", "4i", 0.1714, 0, 0.7474], ["Bi", "4i", 0.4946, 0, 0.7556]], "relaxed_in": "r²SCAN+rVV10", "starting_structure": "a calculated one from the Open Quantum Materials Database"}, "values": {"sites": {"Sn": {"isomer_shift_mm_per_s": 2.52, "quadrupole_splitting_mm_per_s": -0.26, "Vzz_1e21_V_per_m2": 3.15, "asymmetry": 0.25, "Vzz_axis": "along c (towards a neighbouring Bi)"}}}, "ground_state": {"method": "r²SCAN+rVV10", "program": "dft", "energy_above_hull_meV_per_atom": 74, "magnetic_order": "none"}, "notes_on_the_results": {"notes": ["At Sn, a coarser mesh of k-points changes the quadrupole splitting by 0.02 mm/s.", "By Löwdin's projections, Sn's valence shell holds 1.62 s and 2.45 p electrons, of which the p orbital along the axis of Vzz holds 0.80 electrons, and the two across it 0.82 each on average. These counts move charge from anions to cations, so they compare only between sites with like neighbours, and to about 0.03 electron. In our tests an imbalance of under 0.2 electron followed the gradient poorly. In a few test crystals an s electron was worth about +3.6 mm/s of shift, and a p electron −0.4.", "The remaining notes are on the crystal's structure and ground state.", "The crystal's relaxation moved far from the starting structure."]}, "run_times": {"this_property": ["r²SCAN+rVV10 single point with electric field gradients, 2 runs (6 atoms): 22 s (960 k-points) and 26 s (1,944 k-points) on 16 vCPUs (Intel Xeon).", "r²SCAN+rVV10 single point (6 atoms, 480 k-points): 16 s on 16 vCPUs (Intel Xeon).", "Together these used 17 vCPU-minutes."]}}